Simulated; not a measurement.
{"formula": "W2O5", "space_group": "Cmmm", "property": "orbital make-up of the electronic states", "method": {"name": "r²SCAN+U (U = 3 eV on W), with Löwdin's projections of the states", "program": "our DFT code", "known_error": "In our tests on eleven compounds of Cr to Ni, VASP's U, which acts on other orbitals than our DFT code's, gave the d states 1 to 9 points more of the valence edge, in one made the lowest empty state another band's, and moved the d states' centre up by up to 0.4 eV and the anion's p down by up to 0.6 in the five where those were compared, while another choice of orbitals often changes a share by 10 to 60% of itself."}, "notes": ["Our DFT code projects the states on free atoms' orbitals, made orthogonal by Löwdin's method, and our own script averages over energy, so counts and shares are approximate.", "A shell's centre is the mean energy of the middle 80% of its filled states, over all its element's atoms, and its marks are the means around their 10% and 90% points. Its count includes its share of the bonds, so a formally empty shell has one too.", "What a shell has below the lowest energy that is counted, as in the 2s bands of N, O and F, is left out, so its count can be short.", "Energies are from the Fermi level, and states are counted down to −12 eV. A shell may have gaps between its marks, so its centre is a mean and needn't be a level. Weight in a distant band can pull a mark far out, and the centre too.", "The U lowers the filled states of the shell that it acts on and raises the empty ones, so these figures depend on its size.", "Densities of states are of both spins, and are converged to about 5%, except beside narrow peaks and in dips. Those at the Fermi level are averaged over about 0.1 eV, so beside a steep edge they take in its tail.", "The rest of the states lies in shells that aren't named, such as most elements' outer s, or in no orbital, as between the atoms. Most metals' empty p shells aren't projected on, so their neighbours' counts and shares take in part of that weight.", "These states are calculated without spin–orbit coupling, which would split W 5d.", "The remaining notes are on the crystal's structure and ground state.", "The magnetic orders were compared without spin–orbit coupling, which is strong on W, and can change which is lowest.", "r²SCAN+U can choose the wrong magnetic order, or give one to a crystal that really has none.", "A U can give moments to a compound with one d electron that really has none, as it does the metal SrVO₃, and VO₂, whose ions really pair."], "caution": "The crystal's structure or ground state is in some doubt; see the notes after the results.", "structure": {"cell": {"a": 3.909, "b": 12.609, "c": 3.798}, "sites": [["W", "4i", 0, 0.1484, 0], ["O", "2a", 0, 0, 0], ["O", "4i", 0, 0.3167, 0], ["O", "4j", 0, 0.1511, 0.5]], "relaxed_in": "r²SCAN+U (U = 3 eV on W)", "starting_structure": "a calculated one from the Materials Project"}, "values": {"filled_shells": {"W 5d": {"electrons_per_atom": 3.3, "centre_eV": -5.95, "lower_mark_eV": -8.9, "upper_mark_eV": -1.1}, "O 2p": {"electrons_per_atom": 4.9, "centre_eV": -5.78, "lower_mark_eV": -8.6, "upper_mark_eV": -3.5}}, "states_at_the_fermi_level_per_eV_per_atom": 0.12, "mean_states_per_eV_per_atom_in_ranges_from_the_fermi_level": {"−1.5 to 0 eV": 0.14, "−0.3 to 0 eV": 0.11, "0 to 0.3 eV": 0.15, "0 to 1.5 eV": 0.37}, "shares_at_the_fermi_level_percent": {"W 5d": 66, "O 2p": 32, "the rest": 3}, "states_at_the_fermi_level_per_eV_per_atom_of_its_element": {"W 5d": 0.27, "O 2p": 0.051}}, "ground_state": {"method": "r²SCAN+U", "program": "our DFT code", "energy_above_hull_meV_per_atom": 59, "magnetic_order": "ferromagnetic", "kind_of_order_is_decided_in_this_method": false}, "notes_on_the_results": {"notes": ["Within 1.5 eV of the Fermi level the density of states, per eV and atom and averaged over about 0.1 eV, is highest (0.53) at the upper end of that range. Within 1.5 eV of the Fermi level it is lowest (0.089) at −0.50 eV.", "The remaining notes are on the crystal's structure and ground state.", "The crystal's relaxation began in space group Pmmn with 14 atoms in the primitive cell, and ended within 0.03 Å of the higher symmetry of space group Cmmm.", "One compound that might be among its lowest competing phases, W₈O₂₁ (from the Materials Project, space group Pbam, with 116 atoms in its primitive cell), went uncalculated, so the energy above the hull may be too low.", "The magnetic order is undecided, since the lowest states are too close to rank with confidence.", "The electrons with a U may settle in several states, and this is the lowest that a search found in this cell.", "A U works against bonds between atoms of Mo or W, and favours moments in their place. In this crystal, atoms of Mo or W have moments, and their polyhedra share edges or faces. Not all such neighbours really bond. But if these do, their moments, their couplings and the gap may be false, and a form with shorter bonds may be more stable. An oxide may also seem much more stable than it is: of 36 with such moments, the U lowered the energy above the hull in 28, and by over 100 meV per atom in 11.", "The crystal comes out as a metal with its U, which suits insulators: a U favours moments, and an order of charges or orbitals that would open a gap can be missed."]}, "run_times": {"this_property": ["Our DFT code, r²SCAN+U single point with density of states (14 atoms, 243 k-points, 1,734-point k-mesh for the density of states, spin-polarised): 44 s on 16 vCPUs (AMD EPYC)."]}}